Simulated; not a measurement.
{"material": "amorphous SiO₂/largely crystalline HfO₂ with an oxide layer of 50% Bi and 50% Sn, at 3.6×10¹⁴ cations/cm²", "family": "thinner and thicker dipole layers between amorphous silica and largely crystalline hafnia", "design": {"dopant": "Bi", "codopant": "Sn", "share": 50, "cations": 4}, "added_cations_1e14_per_cm2": {"Bi": 1.81, "Sn": 1.81}, "method": "Learned potentials made this structure. NEP89 quenched the two films, and PET-MAD relaxed them, and then, with every mass set to 25 u, melted the middle of the stack at 5000 K, held it at 3200 K for 4.5 ps, cooled it to 1400 K in 9 ps and then to 100 K, and relaxed it. r²SCAN at 500 eV (PAW, Γ point, dipole correction) then relaxed it for up to 12 steps, towards 0.12 eV/Å. Atoms tagged 0 stayed where the potentials put them, and those tagged 2 moved as one body. The undoped stacks' and crystalline oxides' values were calculated beforehand in the DFT code, with the same PAW files. A threshold shift is the vacuum step of a blank, which is the same stack with a layer of HfO₂, less this stack's. The blank's layer has as many cations as this one. What HSE06 adds to the blank is taken from a blank with eight. No cell was tested for whether bonds still join the silica to the hafnia.", "check_against_measurements": "At this dose the method failed its check. With La, Al and Y, mean shifts from the blank were 0.165 V off, where predicting no shift gives 0.166, though the three came out in the measured order. From the stack with no layer, which wasn't the check's zero, they were 0.05 V off. The measured values were interpolated or scaled from other doses, and the other elements and quantities are unchecked at this one. No measured shift was compared for Bi. No measured shift was compared for Sn.", "limits": "There is no silicon channel, gate metal or fixed charge, and the layer was put at the interface by hand. The potentials have no explicit long-range electrostatics. PET-MAD's energies favour large dipoles more than r²SCAN's do, so it probably exaggerates differences between layers. The slab's free faces can set its gap. The melt's height is fixed by an assumed volume for each oxide, which the added thickness mostly repeats.", "note": "This is one small glass. Its step scatters from glass to glass by 0.6 to 1.2 V, depending on the layer, so only the mean of many is a prediction. A state's shares are as the DFT code divides it among the atoms, and another division would give other shares.", "zero_of_the_shifts": "The blank only adds HfO₂ to HfO₂, which should shift nothing, yet its vacuum step lies 0.21 ± 0.05 V from that of the stack with no layer, for an unknown cause. So the zero of these shifts is unsure by about that much, and those from the blank were mostly more negative than the measured ones. This layer's mean shift is negative from the blank and positive from the stack with no layer, so the calculation doesn't show which way it moves a threshold.", "threshold_shift_of_all_cells_V": {"mean": -0.192, "standard_error": 0.061, "cells": 123, "mean_from_the_stack_with_no_layer": 0.01}, "r2SCAN": {"vacuum_step_hafnia_less_silica_eV": -1.149, "slab_gap_eV": 3.585, "highest_filled_state_shares": {"O": 0.95, "Si": 0.0, "Hf": 0.04, "Sn": 0.0, "Bi": 0.0}, "lowest_empty_state_shares": {"O": 0.55, "Si": 0.01, "Hf": 0.09, "Sn": 0.29, "Bi": 0.06}, "threshold_shift_V": -0.223, "largest_force_left_eV_per_angstrom": 0.115, "dopants": {"Bi": {"effective_coordination_number": 3.08, "oxygen_bond_angstrom": 2.13, "share_of_its_oxygens_on_Si": 0.67, "share_of_its_oxygens_on_Hf": 0.33}, "Sn": {"effective_coordination_number": 5.01, "oxygen_bond_angstrom": 2.048, "share_of_its_oxygens_on_Si": 0.09, "share_of_its_oxygens_on_Hf": 1.0}}, "Si_O_Si_bridges": 44, "oxygens_on_one_Si": 8, "O_O_bonds": 0}, "structure_from_the_learned_potentials": {"cell_angstrom": [10.5, 10.5, 28.0], "elements": "O O O O O O O O O Si O O Si Si O Si Si Si O O O O O O O Si O O O O O Si O O O O O O O O O O Si Si Si O Si O O O Si O O O Si Si O O Si Si Si O Si O Si Si O O Si O Si Si O Hf O O O O O O O Hf Hf O O O Hf Hf O Hf O O O Hf Hf O Hf O O O Hf O O O O O O Hf O O O O Hf O O Hf O Hf Hf O O O O Hf O Hf O O O O O Hf O Hf Hf O Hf Hf O Hf O Hf O O Sn Bi Sn O O O O O O O Bi", "tags": "10010001001010111010110111011000110111100011001000000010111011111011000022212112122111212112221111111212121121222111112212211211122222122122212211111111111", "positions_angstrom": [[2.287, 2.136, 10.388], [7.977, 2.748, 6.878], [0.426, 9.484, 7.46], [2.209, 0.739, 12.835], [2.584, 2.646, 5.75], [4.185, 0.449, 6.211], [9.515, 9.741, 5.273], [1.7, 5.611, 9.946], [2.039, 4.202, 7.777], [7.746, 1.691, 8.073], [0.776, 2.875, 12.336], [6.371, 1.012, 7.616], [3.24, 1.713, 9.148], [0.568, 9.525, 5.834], [7.813, 5.683, 12.704], [5.072, 4.37, 9.233], [1.192, 6.299, 11.313], [9.56, 9.828, 8.248], [6.56, 0.028, 10.232], [1.297, 8.131, 5.336], [8.335, 6.186, 10.15], [4.02, 0.418, 9.734], [8.597, 4.931, 5.636], [0.074, 10.044, 12.145], [7.516, 2.287, 9.565], [5.001, 3.49, 12.128], [0.085, 3.268, 6.248], [3.56, 8.667, 13.13], [4.962, 4.436, 10.84], [8.351, 9.051, 7.492], [9.152, 0.88, 8.078], [5.559, 10.349, 6.869], [5.516, 4.471, 13.3], [10.265, 5.644, 11.78], [2.138, 6.81, 7.512], [9.632, 9.431, 9.788], [8.967, 7.963, 11.91], [5.932, 2.207, 11.764], [2.203, 6.19, 12.541], [9.245, 4.48, 8.22], [2.243, 1.184, 7.903], [7.773, 6.522, 7.587], [8.828, 6.363, 11.666], [0.959, 10.349, 13.482], [9.147, 3.828, 6.712], [1.614, 5.299, 5.454], [6.402, 5.81, 13.505], [8.038, 7.598, 5.251], [1.598, 0.23, 5.501], [6.657, 4.666, 8.847], [1.607, 3.85, 6.258], [4.051, 5.562, 8.77], [10.165, 6.702, 6.616], [6.602, 9.758, 5.73], [7.065, 1.429, 10.88], [1.216, 6.734, 6.177], [3.543, 2.909, 12.574], [5.805, 9.845, 13.289], [5.196, 9.805, 9.702], [2.69, 1.112, 6.333], [5.067, 8.608, 12.526], [0.901, 7.865, 10.938], [10.135, 8.837, 11.184], [4.986, 8.675, 10.871], [2.19, 2.184, 12.007], [8.066, 5.465, 8.768], [4.364, 2.905, 8.809], [8.356, 1.256, 11.804], [8.619, 6.443, 6.215], [5.19, 9.317, 8.101], [2.451, 5.576, 8.525], [8.099, 9.102, 5.88], [5.594, 3.945, 20.932], [4.125, 7.446, 22.319], [2.829, 2.199, 22.694], [4.288, 5.719, 18.857], [5.271, 9.195, 22.745], [6.977, 5.636, 19.056], [5.644, 2.008, 15.205], [8.124, 3.947, 20.742], [5.664, 7.149, 13.002], [6.711, 5.695, 21.223], [1.46, 2.198, 21.219], [1.78, 2.174, 19.078], [9.5, 5.681, 18.618], [7.171, 4.038, 16.966], [1.462, 9.197, 21.217], [0.504, 5.786, 17.22], [0.022, 2.195, 22.746], [3.148, 0.359, 18.534], [7.07, 7.521, 17.206], [2.83, 9.2, 22.692], [2.828, 5.702, 22.693], [4.124, 0.445, 22.322], [8.397, 3.914, 18.673], [4.29, 9.172, 18.915], [3.145, 3.966, 18.546], [9.712, 0.511, 17.102], [1.762, 5.705, 19.052], [4.576, 7.429, 16.993], [5.745, 9.131, 17.507], [2.874, 7.447, 20.735], [1.698, 0.443, 17.1], [5.269, 5.695, 22.745], [4.622, 4.088, 17.039], [8.079, 5.698, 22.698], [6.847, 0.421, 17.225], [5.802, 2.326, 17.132], [0.344, 3.948, 20.933], [6.99, 9.209, 19.137], [0.345, 7.448, 20.932], [0.023, 9.197, 22.745], [9.375, 7.447, 22.325], [1.694, 3.933, 17.129], [6.821, 5.78, 15.089], [5.759, 5.778, 17.393], [6.993, 2.311, 19.0], [9.594, 2.106, 13.041], [4.123, 3.945, 22.323], [8.125, 0.447, 20.74], [9.563, 2.214, 18.998], [8.081, 2.199, 22.7], [8.126, 7.446, 20.74], [0.455, 2.169, 17.524], [10.162, 5.702, 15.38], [6.712, 2.197, 21.225], [1.754, 9.152, 19.017], [8.515, 3.254, 14.104], [4.345, 10.422, 16.681], [2.874, 0.448, 20.736], [5.596, 0.447, 20.933], [9.377, 0.446, 22.323], [0.346, 0.447, 20.929], [1.46, 5.699, 21.219], [3.119, 7.39, 18.576], [5.271, 2.196, 22.749], [6.712, 9.197, 21.222], [8.305, 0.489, 18.64], [5.598, 7.446, 20.932], [9.374, 3.946, 22.326], [8.08, 9.2, 22.698], [8.454, 7.523, 18.647], [2.872, 3.947, 20.738], [0.022, 5.697, 22.747], [8.523, 4.635, 15.438], [2.509, 7.321, 14.292], [0.399, 9.344, 17.477], [9.469, 9.302, 18.99], [0.017, 0.897, 14.292], [4.238, 2.068, 18.449], [9.639, 3.66, 16.942], [1.262, 9.07, 14.412], [9.889, 7.679, 17.143], [1.862, 7.325, 16.984], [4.406, 0.53, 14.502]]}, "structure_after_r2SCAN": {"cell_angstrom": [10.5, 10.5, 28.0], "elements": "O O O O O O O O O Si O O Si Si O Si Si Si O O O O O O O Si O O O O O Si O O O O O O O O O O Si Si Si O Si O O O Si O O O Si Si O O Si Si Si O Si O Si Si O O Si O Si Si O Hf O O O O O O O Hf Hf O O O Hf Hf O Hf O O O Hf Hf O Hf O O O Hf O O O O O O Hf O O O O Hf O O Hf O Hf Hf O O O O Hf O Hf O O O O O Hf O Hf Hf O Hf Hf O Hf O Hf O O Sn Bi Sn O O O O O O O Bi", "tags": "10010001001010111010110111011000110111100011001000000010111011111011000022212112122111212112221111111212121121222111112212211211122222122122212211111111111", "positions_angstrom": [[2.356, 2.184, 10.362], [7.977, 2.748, 6.878], [0.426, 9.484, 7.46], [2.318, 0.686, 12.714], [2.584, 2.646, 5.75], [4.185, 0.449, 6.211], [9.515, 9.741, 5.273], [1.674, 5.665, 9.913], [2.039, 4.202, 7.777], [7.746, 1.691, 8.073], [0.825, 2.826, 12.292], [6.371, 1.012, 7.616], [3.274, 1.715, 9.123], [0.568, 9.525, 5.834], [7.908, 5.606, 12.584], [5.074, 4.367, 9.219], [1.274, 6.374, 11.296], [9.56, 9.828, 8.248], [6.58, 0.02, 10.21], [1.297, 8.131, 5.336], [8.432, 6.222, 10.103], [4.044, 0.419, 9.725], [8.597, 4.931, 5.636], [0.065, 10.088, 12.215], [7.507, 2.295, 9.56], [5.035, 3.485, 12.123], [0.085, 3.268, 6.248], [3.751, 8.696, 13.16], [4.977, 4.416, 10.828], [8.351, 9.051, 7.492], [9.152, 0.88, 8.078], [5.559, 10.349, 6.869], [5.611, 4.451, 13.285], [10.369, 5.713, 11.797], [2.138, 6.81, 7.512], [9.662, 9.465, 9.801], [9.005, 7.976, 11.901], [5.92, 2.167, 11.754], [2.38, 6.228, 12.425], [9.245, 4.48, 8.22], [2.243, 1.184, 7.903], [7.773, 6.522, 7.587], [8.919, 6.378, 11.619], [1.106, 10.346, 13.472], [9.147, 3.828, 6.712], [1.614, 5.299, 5.454], [6.544, 5.763, 13.444], [8.038, 7.598, 5.251], [1.598, 0.23, 5.501], [6.657, 4.666, 8.847], [1.607, 3.85, 6.258], [4.051, 5.562, 8.77], [10.165, 6.702, 6.616], [6.602, 9.758, 5.73], [7.078, 1.418, 10.869], [1.216, 6.734, 6.177], [3.572, 2.935, 12.588], [6.029, 9.789, 13.19], [5.214, 9.799, 9.692], [2.69, 1.112, 6.333], [5.219, 8.569, 12.483], [0.964, 7.953, 10.987], [10.164, 8.888, 11.206], [5.039, 8.643, 10.838], [2.258, 2.172, 11.975], [8.066, 5.465, 8.768], [4.39, 2.903, 8.764], [8.366, 1.226, 11.78], [8.619, 6.443, 6.215], [5.19, 9.317, 8.101], [2.451, 5.576, 8.525], [8.099, 9.102, 5.88], [6.096, 3.956, 20.7], [4.626, 7.456, 22.087], [3.331, 2.21, 22.462], [4.747, 5.729, 18.647], [5.773, 9.206, 22.513], [7.461, 5.648, 18.83], [6.021, 1.956, 15.025], [8.626, 3.958, 20.51], [5.79, 7.101, 12.955], [7.213, 5.706, 20.991], [1.962, 2.209, 20.987], [2.263, 2.178, 18.826], [9.974, 5.68, 18.423], [7.634, 4.044, 16.766], [1.963, 9.208, 20.985], [0.936, 5.776, 17.038], [0.524, 2.206, 22.514], [3.607, 0.362, 18.297], [7.525, 7.524, 16.978], [3.332, 9.211, 22.46], [3.33, 5.712, 22.461], [4.626, 0.456, 22.09], [8.873, 3.909, 18.458], [4.777, 9.19, 18.695], [3.613, 3.967, 18.309], [10.177, 0.489, 16.904], [2.228, 5.721, 18.806], [5.015, 7.429, 16.777], [6.209, 9.132, 17.267], [3.376, 7.458, 20.503], [2.158, 0.456, 16.85], [5.771, 5.706, 22.512], [5.078, 4.095, 16.827], [8.58, 5.709, 22.466], [7.291, 0.428, 17.008], [6.278, 2.349, 16.912], [0.846, 3.959, 20.701], [7.476, 9.21, 18.895], [0.847, 7.458, 20.7], [0.524, 9.208, 22.513], [9.877, 7.458, 22.093], [2.154, 3.952, 16.902], [7.103, 5.761, 14.981], [6.209, 5.789, 17.184], [7.48, 2.315, 18.778], [9.703, 1.973, 12.995], [4.625, 3.955, 22.091], [8.626, 0.458, 20.508], [10.046, 2.218, 18.755], [8.582, 2.21, 22.467], [8.628, 7.457, 20.508], [0.915, 2.168, 17.28], [10.56, 5.739, 15.152], [7.214, 2.208, 20.992], [2.229, 9.178, 18.783], [8.724, 3.256, 13.984], [4.749, 10.349, 16.43], [3.376, 0.458, 20.504], [6.098, 0.458, 20.7], [9.879, 0.456, 22.091], [0.847, 0.458, 20.696], [1.961, 5.709, 20.987], [3.598, 7.413, 18.357], [5.773, 2.207, 22.517], [7.214, 9.207, 20.99], [8.779, 0.476, 18.41], [6.1, 7.457, 20.699], [9.876, 3.957, 22.094], [8.582, 9.21, 22.465], [8.911, 7.532, 18.421], [3.374, 3.958, 20.506], [0.523, 5.708, 22.515], [8.924, 4.683, 15.242], [2.674, 7.287, 14.221], [0.88, 9.318, 17.214], [9.961, 9.295, 18.758], [0.255, 0.939, 14.318], [4.718, 2.056, 18.201], [10.106, 3.7, 16.708], [1.417, 9.054, 14.381], [10.324, 7.663, 16.924], [2.273, 7.386, 16.795], [4.685, 0.548, 14.351]]}, "run_times": ["melt and quench of 2 cells with the learned potential PET-MAD, 64 runs (155 atoms): 1,879 to 5,284 s each on 4 vCPUs (AMD EPYC, Intel Xeon).", "r²SCAN relaxation, 128 runs (155 atoms): 81 to 1,087 s each on 16 vCPUs (AMD EPYC, Intel Xeon).", "HSE06 single point, 4 runs (155 atoms): 502 to 830 s each on 16 vCPUs (AMD EPYC, Intel Xeon)."]}